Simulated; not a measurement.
{"what": "The passage of one Br atom through monolayer h-BN with no defect.", "series": ["Non-metal atoms through monolayer h-BN with no defect (the atom changes)", "Br atoms through openings in monolayer h-BN (the opening changes)", "Br atoms through sheets with no defect (the sheet changes)"], "method": "Plane-wave PAW DFT in VASP 6.6.1, with Gaussian smearing of 0.01 eV, and a correction of the energy for the cell's dipole. Structures, and every value that names no other method, are from r²SCAN+rVV10 on Γ alone, at its own lattice constant. Structures, paths and vibrations are on quicker settings (450 eV, coarser grids and softer datasets), and the values under energies are single points at 500 eV. At each minimum and top the next lower total moment was tried too. So was the next higher, if the free guest and the empty sheet have that much, if moments were opposed, or if the gap for turning a spin was under 1.2 eV. Where a low-lying state had two or more unpaired electrons on separate atoms, one start with those opposed was tried as well. The values of HSE06+D3(BJ), rev-vdW-DF2, RPBE+D3(0) are single points at those structures, from r²SCAN+rVV10's lowest spin state and any of another total within 0.4 eV, and not their own minima or saddles. D3 is added by the library dftd3, with no three-body term. The periodic cell is neutral, with one guest, and the sheet free-standing, with no substrate or field. Spin is collinear, with no spin–orbit coupling. Energies are static, with no zero-point or thermal terms, except where they say so.", "search": "The learned potential PET-MAD-S 1.6 proposed the structures: it dropped the atom on up to ten spots of each face (or of one, where they're alike) and put it at 16 random places in the sheet, all within 2.3 Å of the cell's middle, and relaxed 4 ways through, of which 1 had its minima relaxed in DFT. The minima and tops given here were then relaxed in r²SCAN+rVV10, with every atom free and the cell fixed, by our own optimiser. A hop's images were roughly relaxed across it, each with a spring to its proposed place, and its saddle was then converged with no spring. A saddle's order was tested only in the guest's own vibrations. The atom was also dropped on any of the usual sites that those lacked in r²SCAN+rVV10 itself, and straight over the potential's best landing if that lay within the sheet and no other drop had reached it. The path is the lowest over all those hops, which may be joined through copies by symmetry. Hops that looked far lower than the highest weren't climbed. No path was tried on which the atom stays behind in place of one of the sheet's, or carries one away, so a lower route may exist.", "lab_check": "This kind missed its only measured barrier: r²SCAN+rVV10 gives 4.2 eV for H through flat graphene, four times the 1.0 eV that one lab infers for it (Sun et al., arXiv:1912.09220), perhaps of another process. H's binding to graphene is within 3% of a value inferred from its lifetime on graphite, and Si's bond in graphene's vacancy within 4% of its imaged length. Six of seven observed sites or moments are right. The exception is H on h-BN, which is seen on B in a thin film, and here rests unbonded. Nothing is checked for the chalcogenides, or for a barrier at a defect.", "known_errors": "The search can miss a lower path or minimum. Two random cases that were searched again, harder and from another seed, gave the same within 1 meV, which is too few to say how often. The cell's size is still untested for atoms. The other functionals are at the main one's lattice constant, so part of their spread is strain. In graphene and h-BN, RPBE gains about 0.8 eV for each Å by which the sheet's bonds lengthen in all, which can be most of a low barrier, and rev-vdW-DF2 a third of that. ", "definitions": "A minimum counts if the guest has pulled none of the sheet's atoms from its place, or else only where no other was found. A landing is the lowest such one that an atom dropped from that side relaxed into, which can lie within the sheet, or any lower one on the paths at over 0.5 Å from the middle on that side, if the way from there has the same top. A barrier is the path's top over that landing, so it leaves out the energy to get away again afterwards. The binding energy is the free atom's and the empty sheet's, less that of the deepest minimum that counts, which needn't lie on the path. A height is over the sheet's middle plane, as that lies about the atom. ", "empty_sheet": {"cell": "B36N36", "lattice_constant_A": 2.498, "faces_are_alike": true, "widest_straight_channel_radius_to_the_nuclei_A": 1.44, "buckling_A": 0.01, "cell_moment_muB": 0, "gap_between_the_cells_levels_at_Γ_eV": {"r²SCAN+rVV10": 5.18, "HSE06+D3(BJ)": 5.65}}, "free_atom_moment_muB": {"r²SCAN+rVV10": 1.0, "HSE06+D3(BJ)": 1.0, "rev-vdW-DF2": 1.0, "RPBE+D3(0)": 1.0}, "outcome": "In r²SCAN+rVV10 the top lies 10.1 eV over the free atom, so a landed atom leaves the sheet more easily than it passes, unless leaving has as high a barrier, which wasn't calculated.", "energies": {"barrier_from_above_eV": {"r²SCAN+rVV10": 10.59, "HSE06+D3(BJ)": 10.9, "rev-vdW-DF2": 10.02, "RPBE+D3(0)": 9.72}, "binding_energy_eV": {"r²SCAN+rVV10": 0.52, "HSE06+D3(BJ)": 0.43, "rev-vdW-DF2": 0.59, "RPBE+D3(0)": 0.48}, "top_over_the_free_atom_eV": {"r²SCAN+rVV10": 10.07, "HSE06+D3(BJ)": 10.47, "rev-vdW-DF2": 9.44, "RPBE+D3(0)": 9.24}, "deepest_minimum_over_half_a_molecule_of_Br₂_eV": {"r²SCAN+rVV10": 0.63, "HSE06+D3(BJ)": 0.72, "rev-vdW-DF2": 0.65, "RPBE+D3(0)": 0.64}, "top_over_half_a_molecule_of_Br₂_eV": {"r²SCAN+rVV10": 11.22, "HSE06+D3(BJ)": 11.62, "rev-vdW-DF2": 10.67, "RPBE+D3(0)": 10.35}}, "agreement": {"barrier_from_above": "The 4 functionals span 1.18 eV (11% of r²SCAN+rVV10's value), and agree on the sign.", "binding_energy": "The 4 functionals span 0.16 eV (31% of r²SCAN+rVV10's value), and agree on the sign.", "top_over_the_free_atom": "The 4 functionals span 1.23 eV (12% of r²SCAN+rVV10's value), and agree on the sign."}, "the_guest's_vibrations_per_cm": {"about": "Harmonic, and negative where imaginary. The sheet is held still, so the top's lowest, which is taken as the one along the path, can be real. Those under about 100, or 200 for H, are within the noise.", "at_the_landing_from_above": [30, 35, 90], "at_the_top": [-34, 176, 313]}, "what_zero_point_energy_would_add_to_the_barrier_eV": 0.02, "rates": {"about": "Passages a second of an atom at the upper landing, by harmonic transition-state theory with no tunnelling: the prefactor times exp(−barrier/kT). The prefactor has only the guest's own vibrations and zero-point energy, with the sheet held still and soft or imaginary modes taken as at least 50 cm⁻¹, so it's rough, by a factor of ten or more. It leaves out getting away on the far side, and the atom's leaving, pairing or etching the sheet by easier ways.", "at_25_C": {"log10_of_the_prefactor_per_s": 11.0, "log10_of_the_rate_per_s": {"r²SCAN+rVV10": -168.0, "HSE06+D3(BJ)": -173.2, "rev-vdW-DF2": -158.3, "RPBE+D3(0)": -153.3}, "spread_in_decades": 19.9}, "at_400_C": {"log10_of_the_prefactor_per_s": 11.1, "log10_of_the_rate_per_s": {"r²SCAN+rVV10": -68.2, "HSE06+D3(BJ)": -70.5, "rev-vdW-DF2": -63.9, "RPBE+D3(0)": -61.7}, "spread_in_decades": 8.8}}, "landing_from_above": {"height_A": 2.74, "nearest_neighbours_A": {"N": [2.71]}, "moment_in_the_guest's_paw_sphere_muB": 0.5, "guest_bader_charge_e": -0.23, "largest_move_of_a_sheet_atom_A": 0.06, "cell_moment_muB": {"r²SCAN+rVV10": 1.0, "HSE06+D3(BJ)": 1.0, "rev-vdW-DF2": 1.0, "RPBE+D3(0)": 1.0}, "gap_between_the_cells_levels_at_Γ_eV": {"r²SCAN+rVV10": 0.84, "HSE06+D3(BJ)": 1.68}}, "top_of_the_path": {"height_A": 0.42, "nearest_neighbours_A": {"B": [1.89]}, "moment_in_the_guest's_paw_sphere_muB": 0.2, "guest_bader_charge_e": -0.44, "largest_move_of_a_sheet_atom_A": 3.0, "sheet_bonds_opened": ["B–N from 1.44 to 4.13 Å", "B–N from 1.44 to 4.19 Å"], "cell_moment_muB": {"r²SCAN+rVV10": 1.0, "HSE06+D3(BJ)": 1.0, "rev-vdW-DF2": 1.0, "RPBE+D3(0)": 1.0}, "gap_between_the_cells_levels_at_Γ_eV": {"r²SCAN+rVV10": 1.56, "HSE06+D3(BJ)": 2.43}, "energy_of_deforming_the_sheet_alone_eV": 12.73}, "path": {"about": "From above to below, in r²SCAN+rVV10 on the quicker settings. Energies count from the landing from above, and the images' include the smearing's entropy. Images are only roughly relaxed, on springs, and can lie a few per cent over a saddle. Of two humps in a hop that mirror each other only one was climbed.", "steps": [{"minimum_eV": 0.0, "height_A": 2.74, "nearest_neighbours_A": {"N": [2.71]}}, {"hop": "climbed", "top_eV": 10.53, "images_height_A": [2.74, 2.72, 2.64, 2.59, 2.51, 2.31, 2.14, 2.14, 1.59, 1.0, 0.42, -0.16, -0.98, -1.76, -2.31, -2.23, -2.27, -2.49, -2.55, -2.6, -2.66, -2.72, -2.74], "images_eV": [0.0, 0.06, 0.28, 0.26, 0.32, 1.65, 7.3, 8.73, 9.38, 10.37, 10.53, 10.34, 9.28, 7.79, 6.59, 3.79, 1.1, 0.29, 0.15, 0.23, 0.24, 0.06, 0.0], "images_cell_moment_muB": [1.0, 1.0, 1.0, 1.0, 1.0, 1.0, 1.0, 1.0, 1.0, 1.0, 1.0, 1.0, 1.0, 1.0, 1.0, 1.0, 1.0, 1.0, 1.0, 1.0, 1.0, 1.0, 1.0], "its_dips_relaxed": [{"minimum_eV": 0.0, "height_A": -2.74, "nearest_neighbours_A": {"N": [2.71]}}]}, {"minimum_eV": 0.0, "height_A": -2.74, "nearest_neighbours_A": {"N": [2.71]}}]}, "structures": {"about": "Cartesian positions in Å, from r²SCAN+rVV10, of the guest and then of 24 of the sheet's atoms about its way.", "cell": [[14.99, 0.0, 0.0], [-7.495, 12.982, 0.0], [0.0, 0.0, 14.0]], "empty": ["B 0.00 1.44 0.00", "N 1.25 0.72 0.00", "B -1.25 3.61 0.00", "N 0.00 2.88 0.00", "B 2.50 -2.88 0.00", "B 1.25 -0.72 0.00", "N 2.50 -1.44 0.00", "B 2.50 1.44 0.00", "N 3.75 0.72 0.00", "B 1.25 3.61 0.00", "N 2.50 2.88 0.00", "B 3.75 -0.72 0.00", "N -3.75 0.72 0.00", "B -2.50 -2.88 0.00", "N -1.25 -3.61 0.00", "B -3.75 -0.72 0.00", "N -2.50 -1.44 0.00", "B -2.50 1.44 0.00", "N -1.25 0.72 0.00", "N -2.50 2.88 0.00", "B 0.00 -2.88 0.00", "N 1.25 -3.61 0.00", "B -1.25 -0.72 0.00", "N 0.00 -1.44 0.00"], "landing_from_above": ["Br 0.01 -1.43 2.78", "B 0.00 1.44 0.00", "N 1.25 0.72 0.00", "B -1.25 3.61 0.00", "N 0.00 2.88 0.00", "B 2.50 -2.89 0.01", "B 1.27 -0.71 0.03", "N 2.50 -1.44 0.00", "B 2.50 1.44 0.00", "N 3.75 0.72 0.00", "B 1.25 3.61 0.00", "N 2.50 2.89 0.00", "B 3.75 -0.72 0.00", "N -3.75 0.72 -0.01", "B -2.50 -2.89 0.00", "N -1.25 -3.61 0.00", "B -3.75 -0.72 -0.01", "N -2.50 -1.44 -0.01", "B -2.50 1.44 -0.01", "N -1.25 0.72 -0.01", "N -2.50 2.89 -0.01", "B 0.00 -2.90 0.03", "N 1.25 -3.61 0.00", "B -1.27 -0.71 0.03", "N 0.00 -1.44 0.07"], "top_of_the_path": ["Br 0.14 -0.75 0.87", "B -0.03 1.55 -0.68", "N 1.22 0.88 -0.54", "B -1.29 3.69 -0.68", "N -0.03 2.99 -0.66", "B 2.58 -3.00 0.45", "B 1.82 -2.12 2.23", "N 2.75 -1.73 1.27", "B 2.42 1.44 -0.03", "N 3.63 0.68 0.42", "B 1.23 3.66 -0.36", "N 2.45 2.91 -0.10", "B 3.75 -0.76 0.69", "N -3.80 0.77 -0.48", "B -2.42 -2.81 0.38", "N -1.21 -3.56 0.77", "B -3.78 -0.66 -0.22", "N -2.50 -1.36 -0.01", "B -2.58 1.54 -0.71", "N -1.33 0.83 -0.76", "N -2.56 2.97 -0.74", "B 0.19 -3.19 1.27", "N 1.30 -3.64 0.36", "B -1.42 -0.45 -0.16", "N 0.74 -2.78 2.58"]}, "run_times": ["r²SCAN+rVV10 relaxations of the perfect sheet's unit in VASP, at eight lattice constants (2 atoms): 412 s on 8 vCPUs (AMD EPYC).", "r²SCAN+rVV10 relaxation in VASP, with any trials of other spin states, 10 runs (72 to 73 atoms): 275 to 5,622 s each on 16 vCPUs (AMD EPYC).", "a search for resting places and paths, by the learned potential PET-MAD-S 1.6 (73 atoms): 891 s on 8 vCPUs (AMD EPYC).", "r²SCAN+rVV10 relaxation of one image across its path, in VASP, 25 runs (73 atoms): 1,108 to 5,544 s each on 16 vCPUs (AMD EPYC, Intel Xeon).", "r²SCAN+rVV10 search for a saddle in VASP, with the guest's vibrations and any trials of other spin states there (73 atoms): 3,085 s on 16 vCPUs (AMD EPYC).", "single points in VASP, with any trials of other spin states, by r²SCAN+rVV10, rev-vdW-DF2, RPBE+D3(0), 3 runs (72 to 73 atoms): 446 to 2,000 s each on 16 vCPUs (AMD EPYC, Intel Xeon).", "single points in VASP, with any trials of other spin states, by r²SCAN+rVV10, HSE06+D3(BJ), 3 runs (72 to 73 atoms): 751 to 862 s each on 32 vCPUs (AMD EPYC, Intel Xeon).", "single points in VASP, with any trials of other spin states, by r²SCAN+rVV10 (72 atoms): 3,261 s on 16 vCPUs (Intel Xeon).", "the guest's vibrations by finite differences, in r²SCAN+rVV10, in VASP (73 atoms): 1,101 s on 16 vCPUs (Intel Xeon).", "single points in VASP, with any trials of other spin states, by r²SCAN+rVV10, rev-vdW-DF2, RPBE+D3(0), 2 runs (1 to 2 atoms): 210 to 493 s each on 8 vCPUs (AMD EPYC).", "single points in VASP, with any trials of other spin states, by r²SCAN+rVV10, HSE06+D3(BJ), 2 runs (1 to 2 atoms): 146 to 341 s each on 8 vCPUs (AMD EPYC).", "single points in VASP, with any trials of other spin states, by r²SCAN+rVV10 (1 atoms): 458 s on 8 vCPUs (AMD EPYC).", "r²SCAN+rVV10 relaxation in VASP, with any trials of other spin states (2 atoms): 178 s on 8 vCPUs (AMD EPYC)."]}